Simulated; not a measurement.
{"formula": "WO3", "space_group": "Pnma", "property": "electric field gradients and quadrupole couplings", "method": {"name": "r²SCAN", "program": "dft", "known_error": "In our tests on 74 crystals, 83 quadrupole couplings of various elements lay typically 10% from the measured ones, and within 25% four times in five, though small ones can be far off."}, "notes": ["The gradients are for atoms at rest. Vzz is the tensor's principal value of largest size. A coupling is the size of eQVzz/h, for the isotope's tabulated quadrupole moment Q (Stone, IAEA, INDC(NDS)-0833, 2021). A site's number counts its element's sites in the structure's order.", "Spin–orbit coupling is left out, which can move the gradients at and beside W. In our tests it moved some heavy elements' by next to nothing, and Bi's in Bi₂Se₃ by over half.", "We haven't compared a gradient at W with measurement, so the known error doesn't cover it.", "The remaining notes are on the crystal's structure and ground state.", "The gap in r²SCAN is typically 20 to 30% too narrow, by our tests.", "With spin–orbit coupling a gap in r²SCAN is usually too narrow, so it needn't be nearer the real one than the gap without."], "caution": "Some of these results are doubtful; see the notes after them.", "values": {"sites": {"W": {"Vzz_1e21_V_per_m2": -0.61, "asymmetry": 0.87}, "O1": {"Vzz_1e21_V_per_m2": 3.01, "asymmetry": 0.02, "Vzz_axis": "along b (towards a neighbouring W)", "isotope": "17O", "quadrupole_coupling_size_MHz": 1.86, "highest_NQR_line_MHz": 0.559}, "O2": {"Vzz_1e21_V_per_m2": 3.02, "asymmetry": 0.03, "Vzz_axis": "towards a neighbouring W", "isotope": "17O", "quadrupole_coupling_size_MHz": 1.87, "highest_NQR_line_MHz": 0.561}}}, "structure": {"cell": {"a": 5.334, "b": 7.464, "c": 5.241}, "sites": [["W", "4a", 0, 0, 0], ["O", "4c", 0.0076, 0.25, 0.0678], ["O", "8d", 0.2207, 0.0341, 0.7195]], "relaxed_in": "r²SCAN", "starting_structure": "a calculated one from the Materials Project"}, "ground_state": {"method": "r²SCAN", "program": "dft", "energy_above_hull_meV_per_atom": 40, "magnetic_order": "none"}, "notes_on_the_results": {"notes": ["By Löwdin's projections, O1's p orbital along the axis of Vzz holds 1.58 electrons, and the two across it 1.64 each on average; O2's p orbital along the axis of Vzz holds 1.58 electrons, and the two across it 1.64 each on average. These counts move charge from anions to cations, so they compare only between sites with like neighbours, and to about 0.03 electron. In our tests an imbalance of under 0.2 electron followed the gradient poorly.", "Where the asymmetry is near 1, Vzz's sign and axis say little.", "The remaining notes are on the crystal's structure and ground state.", "The crystal lies 40 meV per atom above another structure of this formula, a measured one (COD 2106293) in space group P-1."]}, "run_times": {"this_property": ["r²SCAN single point with electric field gradients (16 atoms, 200 k-points): 11 s on 4 vCPUs (AMD EPYC).", "r²SCAN single point (16 atoms, 200 k-points): 19 s on 4 vCPUs (AMD EPYC).", "Together these used 2.0 vCPU-minutes."]}}